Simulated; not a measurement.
{"formula": "Ba3Sn4P6", "space_group": "P2_1/m", "property": "refractive index and optical absorption", "method": {"name": "r²SCAN+rVV10 by independent particles, moved to HSE06's gap, without excitons, local fields, phonons or spin–orbit coupling", "program": "dft", "known_error": "In our tests on 54 crystals with direct gaps over 1.2 eV, it missed the refractive index measured below the gap by 3% on average, while Abbe numbers were about a quarter too high, and absorption near the edge was often only half the measured."}, "notes": ["The onsets share the error of HSE06's gap. In our tests on 150 semiconductors to which it gave 1 to 4 eV, HSE06 missed the measured gap by 0.3 eV on average, and was up to about 1 eV too narrow in ionic ones.", "Coordinates of k are in the reciprocal axes of the conventional cell."], "caution": "Some of these results are doubtful; see the notes after them.", "structure": {"cell": {"a": 8.088, "b": 7.69, "c": 12.214, "beta": 99.76}, "sites": [["Ba", "2e", -0.0014, 0.25, 0.4756], ["Ba", "2e", 0.0935, 0.25, 0.8611], ["Ba", "2e", 0.5845, 0.25, 0.849], ["Sn", "2e", 0.1618, 0.25, 0.186], ["Sn", "2e", 0.6833, 0.25, 0.1882], ["Sn", "4f", 0.4739, 0.0655, 0.3947], ["P", "2e", 0.3945, 0.25, 0.069], ["P", "2e", 0.8865, 0.25, 0.0551], ["P", "4f", 0.1822, 0.5183, 0.3087], ["P", "4f", 0.2754, 0.0176, 0.6885]], "relaxed_in": "r²SCAN+rVV10", "starting_structure": "a guess, made by putting other elements into another crystal's structure, and relaxing or resizing it with learned potentials"}, "values": {"refractive_index_at_long_wavelengths": 3.1, "electronic_permittivity": 9.58, "refractive_index_at_589_nm": 3.81, "refractive_index_at_589_nm_by_polarisation": {"perpendicular to the ab plane": 3.64, "along a": 3.87, "along b": 3.9}, "birefringence_at_long_wavelengths": 0.185, "birefringence_at_589_nm": 0.257, "abbe_number": null, "onset_of_direct_absorption_at_1_per_μm_eV": 1.94, "onset_above_band_gap_eV": 0.67, "onset_of_direct_absorption_at_10_per_μm_eV": 2.35, "direct_absorption_at_589_nm_per_μm": 3.4, "efficiency_of_an_ideal_solar_cell_0.5_μm_thick_by_direct_absorption_percent": 16.8}, "ground_state": {"method": "r²SCAN+rVV10", "program": "dft", "energy_above_hull_meV_per_atom": 28, "magnetic_order": "none"}, "notes_on_the_results": {"notes": ["Every transition is moved up by 0.38 eV, which makes the least direct gap 1.27 eV, as in HSE06. That is also its band gap.", "The transition across r²SCAN+rVV10's least direct gap, at the zone-boundary point k = (0, 0, 0.5), is forbidden or nearly so: its Kane energy 2|p|²/m is under 0.01 eV. The first transition at that point whose mean Kane energy is 1 eV or more lies 1.19 eV higher.", "Direct absorption that is under 1 per μm, but can still matter in a thick piece, begins at the least direct gap of 1.27 eV.", "Some polarisation reaches 1 per μm at 1.72 eV, and at 2.07 eV all of them do, a spread of 0.35 eV. The first polarisation lies along b and the last at 26° from c, 90° apart.", "Up to 8 eV, the mean ε₂, smoothed by 0.1 eV, has a peak of 16 at 4.4 eV.", "Light of 589 nm lies above the direct gap, so the index there is the real part of a complex one, which we haven't tested and which can change fast with the wavelength. The mean index rises by 0.4236 from 656 to 486 nm, for an Abbe number of 6.6, which doesn't count, since the crystal absorbs at or near those wavelengths.", "Sunlight (AM1.5G) offers 36.6 mA/cm² above the band gap of 1.27 eV, of which a film 500 nm thick on a mirror, with no reflection at its front, absorbs 19.0. With only the radiative loss of a perfect absorber with that gap, a film's efficiency would be 16.8%.", "The remaining notes are on the crystal's structure and ground state.", "At its size, the gap in r²SCAN+rVV10 is typically 20 to 40% too narrow, by our tests, and can be under half the real one."]}, "run_times": {"this_property": ["HSE06 single point with band energies (26 atoms, 18 k-points, bands at 4 k-points): 28 s on 32 vCPUs (AMD EPYC).", "r²SCAN+rVV10 single point with independent-particle optics (26 atoms, 24 k-points, 278 bands, k·p interpolation between the k-points): 67 s on 16 vCPUs (AMD EPYC).", "r²SCAN+rVV10 single point with independent-particle optics (26 atoms, 24 k-points, 1 k-point for the optics, 71 empty bands): 34 s on 16 vCPUs (AMD EPYC).", "Together these used 42 vCPU-minutes."]}}